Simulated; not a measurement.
{"formula": "NiSnTe", "space_group": "Pmn2_1", "property": "surface energy and work function", "of": {"face": "(0 0 1)", "terminations": ["half a plane of Ni, with Te at 1.15 Å beneath it as cut", "half a plane of Ni, with Sn at 1.19 Å beneath it as cut"]}, "method": {"name": "r²SCAN on a slab", "program": "dft", "known_error": "In our r²SCAN tests, work functions were 0.2 eV too low on average and up to 0.7 (37 faces of 16 crystals), and five elements' mean surface energies within 21% of measurement; compounds' are untested."}, "notes": ["The slab has no spin, so any moment that Ni would take up at the face is left out.", "The surface stress is rough: in our test on one face of a metal, it went from 0.8 to 1.9 N/m with the mesh and the thickness.", "The cut leaves half of one plane on each side, and a face that ends in a whole plane can have very different values.", "The cut breaks 6.2 Ni–Sn (2.57 to 2.61 Å), 6.2 Ni–Te (2.55 to 2.57 Å) and 4.1 Sn–Te (2.93 Å) bonds per nm², for the two new faces together.", "The slab's two sides differ, so its energy and stress are their means, and any pair of numbers is in the order of the terminations.", "The slab is bare and stoichiometric. A learned potential (PET-OMat) chose its cut and starting positions, from which r²SCAN relaxed it, with its middle held. A reconstruction may have been missed, and no other thickness was tried.", "The values leave out spin–orbit coupling."], "caution": "Some of these results are doubtful; see the notes after them.", "structure": {"cell": {"a": 3.848, "b": 6.331, "c": 5.32}, "sites": [["Ni", "2a", 0, 0.2426, 0], ["Sn", "2a", 0, 0.6034, 0.223], ["Te", "2a", 0, 0.8836, 0.7839]], "relaxed_in": "r²SCAN", "starting_structure": "a calculated one from the Alexandria database", "slab": {"atoms": 36, "thickness_A": 16.0, "surface_cell": {"a": 7.41, "b": 7.41, "gamma": 62.6}}}, "values": {"mean_surface_energy_J_per_m2": 0.77, "work_function_eV": [4.79, 4.46], "mean_tensile_surface_stress_averaged_over_directions_N_per_m": 0.8, "outer_atoms_move_out_from_slab_middle_A": [{"Ni": -0.74}, {"Ni": -0.6}]}, "ground_state": {"method": "r²SCAN", "program": "dft", "energy_above_hull_meV_per_atom": 19, "magnetic_order": "none"}, "notes_on_the_results": {"notes": ["Relaxing forms new Ni–Te bonds of 2.56 Å in place of severed ones.", "It moves Te atoms by up to 1.1 Å, so the values are of a face that has rearranged, and may no longer end as it was cut.", "Another cut of this face gives 0.88 J/m², as the mean of its two sides.", "The remaining notes are on the crystal's structure and ground state.", "Another structure of this formula, one built by analogy in space group Pbca, lies 14 meV per atom below the crystal."]}, "run_times": {"this_property": ["The learned potential PET-OMat, first guess at the structure, which DFT may not use (6 atoms): 7 s on 4 vCPUs (AMD EPYC).", "The learned potential PET-OMat, screening and relaxations of candidate slabs, 3 runs (at most 112 atoms): from 35 s (1 face) to 3.4 min (14 faces) on 16 vCPUs, summing to 4.7 min.", "r²SCAN relaxation in a fixed cell, 5 runs (cell with vacuum): from 22 s (12 atoms, 70 k-points, 4 steps) to 2.9 min (48 atoms, 25 k-points, 7 steps) on 16 vCPUs (Intel Xeon), summing to 8.3 min.", "r²SCAN single point, 10 runs: from 14 s (6 atoms, 1,815 k-points) to 2.7 min (48 atoms, 56 k-points, cell with vacuum) on 16 vCPUs (Intel Xeon), summing to 10 min.", "Together these used 6.3 vCPU-hours.", "These runs were for 5 cuts of its faces together."]}}